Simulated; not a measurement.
{"formula": "Ba3Sb2O", "space_group": "Pbam", "property": "vacancy", "of": {"defect": "Sb vacancy", "site": ["Sb", "4h", 0.1121, 0.9785, 0.5], "charge": 0}, "method": {"name": "r²SCAN+rVV10 supercell, relaxed in a fixed cell", "program": "dft", "known_error": "In 25 pure metals the vacancy's energy was 0.3 eV from the measured one on average and up to 1.1 eV off, and five vacancies other than O's in compounds with a gap were 0.2 to 1.1 eV too low; no alloy or metallic compound was checked, and of magnetic compounds only two oxides, whose O vacancies were 0.3 and 0.9 eV too high."}, "notes": ["It is in a supercell of 72 atoms that repeats every 12.4 Å.", "In the compound the chemical potential of Sb is at most its element's, and wherever it is lower, the vacancy costs less by as much.", "This functional tends to spread electrons that may really be localised, with a distortion and a deep level, and no starting structure was made to localise a single one.", "Only the neutral defect was calculated, though in a crystal with a gap a charged one may cost less.", "An element's sites are numbered in the order in which the structure lists them.", "The values leave out spin–orbit coupling.", "The remaining notes are on the crystal's structure and ground state.", "Without spin–orbit coupling, a narrow gap in r²SCAN+rVV10 of a compound of Sb, Te, Hg or Tl can be too wide as well as too narrow."], "caution": "Some of these results are doubtful; see the notes after them.", "values": {"formation_energy_with_its_atom_put_in_its_element_eV": 1.79, "the_same_with_no_atom_moved_eV": 2.4, "element_as": "rhombohedral Sb (space group R-3m)", "change_of_net_moment_muB": null}, "structure": {"cell": {"a": 12.45, "b": 12.689, "c": 5.087}, "sites": [["Ba", "4g", 0.0289, 0.1734, 0], ["Ba", "4g", 0.1812, 0.5157, 0], ["Ba", "4h", 0.2445, 0.7391, 0.5], ["Sb", "4h", 0.0121, 0.3879, 0.5], ["Sb", "4h", 0.1121, 0.9785, 0.5], ["O", "4g", 0.2299, 0.1942, 0]], "relaxed_in": "r²SCAN+rVV10", "starting_structure": "a measured one from the Crystallography Open Database"}, "ground_state": {"method": "r²SCAN+rVV10", "program": "dft", "energy_above_hull_meV_per_atom": 0, "magnetic_order": "none"}, "notes_on_the_results": {"notes": ["Of the sites that DFT relaxed, the cheapest is Sb2.", "Relaxing moves the nearest atom, Sb, by 0.76 Å inwards.", "It has no moment in this cell, where both spins share an odd number of electrons equally, though a lone vacancy would have at least one unpaired. The crystal's gap in r²SCAN+rVV10 is 0.66 eV, and the vacancy leaves 1.0 electrons in the conduction band or near it. Electrons or holes crowd the band of so small a cell, and an estimate of that, 0.04 eV, has been taken off the energy. Even so, the vacancy's energy can lie 0.5 eV from a lone one's.", "A learned potential (PET-OMat) gave DFT its first guesses, and found no other low minimum by pushing the atoms around this vacancy. From the undistorted crystal, DFT reached the same energy. Also relaxed: Sb1, 0.41 eV higher (its largest move is Sb's 0.44 Å and its highest filled level lies about 0.6 eV above the valence band)."]}, "run_times": {"this_property": ["The learned potential PET-OMat, relaxations of a supercell with a vacancy (71 atoms, 2 defect positions): 62 s on 16 vCPUs (Intel Xeon).", "r²SCAN+rVV10 relaxation in a fixed cell, 6 runs (4 k-points): from 39 s (71 atoms, 7 steps) to 1.7 min (71 atoms, 11 steps) on 16 vCPUs (AMD EPYC), summing to 6.2 min.", "r²SCAN+rVV10 single point, 14 runs: from 17 s (24 atoms, 81 k-points) to 1.9 min (71 atoms, 4 k-points, spin-polarised) on 16 vCPUs, summing to 16 min.", "r²SCAN+rVV10 single point (24 atoms, 12 k-points): 26 s on 4 vCPUs (AMD EPYC).", "Together these used 6.3 vCPU-hours.", "Its runs, timed or not, include those on the perfect crystal, but not any shared ones behind its element's energy."]}}